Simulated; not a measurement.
{"formula": "Y2NiRhGa4", "space_group": "Amm2", "property": "optical response and colour of a metal", "method": {"name": "r²SCAN", "program": "dft", "known_error": "In our tests on 21 metals, its reflectance near 633 nm missed the measured one by 4 percentage points in the median, but by 19 to 28 in copper, TiN and AuAl₂, and in an earlier test by 38 in VN."}, "notes": ["The spectrum is that of independent particles, without local fields or spin–orbit coupling. The free electrons' damping isn't calculated, but taken as 0.1 eV. The transitions between bands are smeared by 0.1 eV, and their lifetimes, which would smooth peaks and dips, are left out.", "A reflectance is a flat surface's at normal incidence, and the colour is that of its mirror reflection in daylight. They and ε are means over polarisations. The film is free-standing and has that mean ε, and the sunlight is AM1.5G. The sphere is far smaller than the wavelength, and a value for a range is a mean over photon energy. The dip is the lowest clear local minimum from 390 to 750 nm, and its place is only rough.", "The lowest plasmon is taken as the first energy at which ε₁ rises through zero with an ε₂ under 2, or under 5 if that zero is sharp. The strongest peak of energy loss can lie far higher. Over 8 eV ε₁ often grazes zero, so the plasmon can be many eV wide, and another zero could have counted. Its energy hasn't been tested against measurement."], "structure": {"cell": {"a": 6.724, "b": 4.152, "c": 10.139}, "sites": [["Y", "2a", 0, 0, 0], ["Y", "2b", 0.5, 0, 0.1453], ["Ni", "2a", 0, 0, 0.2825], ["Rh", "2b", 0.5, 0, 0.8626], ["Ga", "4c", 0.1882, 0, 0.7154], ["Ga", "4c", 0.2977, 0, 0.4273]], "relaxed_in": "r²SCAN", "starting_structure": "a calculated one from the Open Quantum Materials Database"}, "values": {"unscreened_plasma_energy_of_free_electrons_eV": 3.96, "least_unscreened_plasma_energy_over_polarisations_eV": 3.01, "polarisation_of_plasmon_and_onset": "along b", "lowest_plasmon_eV": 14.39, "interband_onset_eV": null, "reflectance_percent": {"450 nm": 46, "550 nm": 53, "633 nm": 59, "650 nm": 58}, "permittivity_at_633_nm": {"ε1": -3.2, "ε2": 23}, "dip_in_reflectance": {"wavelength_nm": 720, "reflectance_percent": 53}, "interband_ε2": {"0.5 eV": 71, "0.75 eV": 31, "1 eV": 24, "1.25 eV": 21, "1.5 eV": 22, "2 eV": 21, "3 eV": 11, "5 eV": 8.8}, "plasmonic_quality_−ε1/ε2_at_633_nm": 0.14, "colour_CIELAB": {"L*": 78, "a*": 3, "b*": 7, "C*": 8}, "sunlight_absorbed_by_an_opaque_piece_percent": 43, "daylight_through_a_10_nm_film_percent": 27, "width_of_hyperbolic_range_eV": 0.0, "absorption_of_a_small_sphere_in_water_um2_per_um3": {"400 to 700 nm": 18, "700 to 1350 nm": 5.8}, "mean_interband_ε2_from_800_to_2500_nm": 29}, "ground_state": {"method": "r²SCAN", "program": "dft", "energy_above_hull_meV_per_atom": 18, "magnetic_order": "none"}, "notes_on_the_results": {"notes": ["The free electrons' plasma energy is 3.96 eV (3.0 along a, 4.9 along b and 3.8 along c). The plasmon is given for light polarised along b, where the crystal conducts best. That polarisation's ε₁ first rises through zero at 2.82 eV, but with an ε₂ of 8.1 that is too damped to count as a plasmon. The lowest zero that is sharp, or has little loss, is the plasmon at 14.39 eV.", "For light polarised along b, the ε₂ of the transitions between bands is already over 1 at 0.3 eV, the lowest energy that is looked at, so no onset is given. A clear window, in which it stays under 1 just above the plasmon, is looked for only where the plasmon lies under 5 eV.", "At 633 nm, by axis, ε is −5.6 + 24i along a, −6.2 + 18i along b and 2.2 + 26i along c. Depending on the polarisation, it reflects 61% along a, 60% along b and 56% along c, a contrast of 5 points.", "The absorption of a small sphere of it in water has no strong, clear peak between 0.5 and 5 eV, but rises to 60 μm² per μm³ by 5 eV. The sphere's plasmon needs ε₁ near −3.5 and a small ε₂.", "From 2.50 eV to 4.87 eV, ε₁ is negative for one polarisation and positive for another, and that is the widest of several such stretches. But to count as hyperbolic it has to be larger in size than ε₂ in both, and no such range is 0.05 eV wide. Within that stretch it comes nearest at 4.32 eV, where ε is −3.5 + 11i along a, 3.7 + 12i along b and −2.3 + 9.6i along c."]}, "run_times": {"this_property": ["r²SCAN single point with independent-particle optics (8 atoms, 540 k-points, 270-point k-mesh for the optics, 119 bands, k·p interpolation between the k-points): 2.3 min on 4 vCPUs (AMD EPYC)."]}}